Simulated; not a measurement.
{"formula": "Sc4Co3Au", "space_group": "P4/mmm", "property": "magnetocrystalline anisotropy and orbital moments", "method": {"name": "r²SCAN with spin–orbit coupling, in the projected form, by second variation, summed by tetrahedra", "program": "dft", "known_error": "On 20 ferromagnetic metals in our tests, given their measured structures and orders, it had the measured easy direction for 16 and the anisotropy constant within a factor of two for 10, but another order can reverse its sign. r²SCAN has no unique form for spins that can tilt. On 60 random magnets with small cells, in the DFT code but with smearing, older PAW data and coarser k-meshes, the spin–orbit part in its multicollinear form, which we trust less, differed from the projected form's by a median of 21%, and had the other sign for 6. In the projected form, second variation came within 10% of self-consistent runs for 56 of the 58 of those that had both."}, "notes": ["With so heavy an element, second variation can be a third off a self-consistent result.", "The anisotropy is for 0 K, and includes the dipolar energy. We haven't tested the orbital moments against measurements.", "The remaining notes are on the crystal's structure and ground state.", "r²SCAN puts the magnetic metals Cr, Fe and Co too low in energy beside many of their compounds, so one that has been made can seem unstable, most of all where that element is among its competing phases.", "r²SCAN can give a metal moments that are too large, or that the real one lacks, and can choose the wrong order."], "caution": "The crystal's structure or ground state is in some doubt; see the notes after the results.", "structure": {"cell": {"a": 3.179, "c": 13.097}, "sites": [["Sc", "2g", 0, 0, 0.1189], ["Sc", "2g", 0, 0, 0.3569], ["Co", "1c", 0.5, 0.5, 0], ["Co", "2h", 0.5, 0.5, 0.2434], ["Au", "1d", 0.5, 0.5, 0.5]], "relaxed_in": "r²SCAN", "starting_structure": "a guess, made by putting other elements into another crystal's structure, and relaxing or resizing it with learned potentials"}, "values": {"anisotropy_constant_MJ_per_m3": 0.48, "anisotropy_energy_meV_per_magnetic_atom": 0.13, "easy_axis": "c", "direction_is_clear_of_the_k_point_error": true, "orbital_moments_μB": {"spins along c": {"Sc1": -0.009, "Sc2": -0.006, "Co1": 0.042, "Co2": 0.045}, "spins along [110]": {"Sc1": -0.009, "Sc2": -0.001, "Co1": 0.046, "Co2": 0.052}}}, "ground_state": {"method": "r²SCAN", "program": "dft", "energy_above_hull_meV_per_atom": 2, "magnetic_order": "antiferromagnetic", "kind_of_order_is_decided_in_this_method": false}, "notes_on_the_results": {"notes": ["In the calculated order, spins are parallel out to 6.38 Å, and opposed in all of the Co2–Co2 pairs at 6.72 Å and in none of the Co1–Co1 pairs at 7.11 Å. An element's sites are numbered as they come in the structure. The real crystal's pattern can be another.", "Spin–orbit coupling is added to the collinear state by second variation. In r²SCAN the spin moments within atomic spheres are Sc1 ±0.38, Sc2 ±0.24, Co1 ±1.25, Co2 ±1.33 μB. The magnetic atoms are taken to be those of Co1 and Co2.", "The easy axis is c. Spins at right angles to it, along [110], cost 0.133 meV per magnetic atom more, so K = 0.48 MJ/m³, to within about 0.02 from the k-points and how they are summed. Within the plane, [110] is easier than a by 0.015 meV per magnetic atom.", "In meV per magnetic atom, the energy along [110] less that along c is made of +0.126 from spin–orbit coupling in second variation with smearing, +0.011 from removing the smearing and −0.003 from the dipolar fields between the atoms (without a sample's shape). Half the change in each element's spin–orbit energy is Sc +0.009, Co −0.039, Au +0.133. That splits what two elements cause together equally between them, and would add up to the first part if second order were exact.", "Orbital moments are means over a site's atoms, projected on orthogonalised (Löwdin) atomic orbitals, in second variation, and positive where parallel to the atom's spin.", "The dipolar part is summed over the spin density of the run without spin–orbit coupling. It leaves out each atom's field on itself, taking an atom to be all the points that lie nearest to it.", "In its projected form, r²SCAN sees the spin density only along the direction that is being tested, so a tilt of the spins away from that direction has no exchange field.", "The finest k-mesh has 1,296 points. The directions' energies are summed on it by tetrahedra, which have no smearing but converge more slowly with the k-mesh. The density, the spin and orbital moments and the elements' shares have a Gaussian smearing of 0.1 eV. The PAW data and the cutoff, of 561 eV, are the defaults of the DFT code.", "The remaining notes are on the crystal's structure and ground state.", "The magnetic order is undecided, since the lowest states are too close to rank with confidence.", "Against the structure on which the magnetic orders were first compared, the lowest one's relaxation strains the crystal by up to 1.9%."]}, "run_times": {"this_property": ["r²SCAN single point (16 atoms, 162 k-points, spin-polarised): 31 s on 8 vCPUs (Intel Xeon).", "NumPy and SciPy, dipolar sum over the spin density: 7 s on 8 vCPUs (Intel Xeon).", "r²SCAN single point with force-theorem magnetic anisotropy, continued from the converged state, 2 runs (16 atoms, 162 k-points, spin-polarised): 76 s and 3.4 min (1,296-point k-mesh for the non-self-consistent bands) on 8 vCPUs (Intel Xeon).", "Together these used 43 vCPU-minutes."]}}